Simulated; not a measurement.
{"formula": "LaMg2VN4", "space_group": "Pmn2_1", "property": "elastic stiffness", "method": {"name": "r²SCAN, from the stresses under strains of about 1% with the atoms relaxed, at 0 K", "program": "dft", "known_error": "In our tests of r²SCAN on semiconductors and insulators without moments, the bulk modulus was typically 6% from the measured one (167 crystals), and the shear modulus 4%, mostly too high (57)."}, "notes": ["The constants are the independent ones, in Voigt's notation, with x along a and y in the plane of a and b.", "The first three moduli are a polycrystal's, as Hill's means of Reuss's and Voigt's bounds, and they give the sound speeds and the Debye temperature. The hydrostatic bulk modulus is a single crystal's, in the limit of zero pressure. The minimum conductivity is Cahill's estimate of what vibrations alone would carry in the same solid fully disordered, at high temperature, and isn't the crystal's.", "An elastically stable crystal can still have unstable vibrations.", "The remaining notes are on the crystal's structure and ground state.", "The gap in r²SCAN is typically 20 to 30% too narrow, by our tests."], "structure": {"cell": {"a": 7.1, "b": 5.826, "c": 5.427}, "sites": [["La", "2a", 0, 0.1499, 0], ["Mg", "4b", 0.2454, 0.3397, 0.485], ["V", "2a", 0, 0.8051, 0.4786], ["N", "2a", 0, 0.1201, 0.5212], ["N", "2a", 0, 0.7665, 0.1488], ["N", "4b", 0.2074, 0.6729, 0.6067]], "relaxed_in": "r²SCAN", "starting_structure": "a calculated one from the Alexandria database"}, "values": {"bulk_modulus_GPa": 123, "shear_modulus_GPa": 45.6, "young_modulus_GPa": 122, "poisson_ratio": 0.33, "elastically_stable": true, "elastic_constants_GPa": {"C11": 189, "C12": 113, "C13": 105, "C22": 147, "C23": 74.3, "C33": 209, "C44": 40.1, "C55": 60.5, "C66": 56.1}, "density_g_per_cm3": 4.36, "hydrostatic_bulk_modulus_GPa": 120, "bulk_modulus_bounds_GPa": [120, 126], "shear_modulus_bounds_GPa": [43.2, 48.1], "universal_anisotropy_index": 0.61, "bulk_over_shear_modulus": 2.69, "young_moduli_along_x_y_z_GPa": [87.8, 77.9, 148], "linear_compressibilities_along_x_y_z_per_TPa": [1.01, 4.72, 2.6], "longitudinal_sound_speed_km_per_s": 6.49, "transverse_sound_speed_km_per_s": 3.24, "mean_sound_speed_km_per_s": 3.63, "debye_temperature_K": 448, "minimum_lattice_thermal_conductivity_W_per_m_K": 1.2}, "ground_state": {"method": "r²SCAN", "program": "dft", "energy_above_hull_meV_per_atom": 0, "magnetic_order": "none"}, "run_times": {"this_property": ["r²SCAN relaxation in a fixed cell for the elastic constants, 7 runs (16 atoms, 96 k-points): from 11 s (2 steps) to 32 s (5 steps) on 16 vCPUs (AMD EPYC), summing to 2.9 min."]}}